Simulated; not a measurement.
{"formula": "Bi2ZnB2O7", "space_group": "Pba2", "property": "band gap under pressure", "method": {"name": "r²SCAN, from cells of slightly less and more volume with the shape and atoms relaxed, at 0 K", "program": "dft", "known_error": "In our tests of r²SCAN on nine mostly stiff crystals without moments, the gap's dE/d ln V was on average 1.0 eV from the measured one and its dE/dP 7 meV per GPa, though a soft crystal's error per GPa can be many times that."}, "notes": ["The slopes leave out spin–orbit coupling, which can change them.", "The remaining notes are on the crystal's structure and ground state.", "With spin–orbit coupling a gap in r²SCAN is usually too narrow, so it needn't be nearer the real one than the gap without."], "caution": "Some of these results are doubtful; see the notes after them.", "structure": {"cell": {"a": 10.832, "b": 11.007, "c": 4.903}, "sites": [["Bi", "4c", 0.0155, 0.1873, 0], ["Bi", "4c", 0.1801, 0.5326, -0.0025], ["Zn", "4c", 0.241, 0.2597, 0.5087], ["B", "4c", 0.0151, 0.6271, 0.4552], ["B", "4c", 0.1158, 0.9801, 0.495], ["O", "2a", 0, 0, 0.6196], ["O", "2b", 0, 0.5, 0.3651], ["O", "4c", 0.0214, 0.6411, 0.751], ["O", "4c", 0.086, 0.298, 0.3315], ["O", "4c", 0.1306, 0.672, 0.3134], ["O", "4c", 0.1346, 0.0233, 0.2399], ["O", "4c", 0.198, 0.9157, 0.6429], ["O", "4c", 0.2, 0.175, 0.8421]], "relaxed_in": "r²SCAN", "starting_structure": "a measured one from the Crystallography Open Database"}, "values": {"gap_slope_with_pressure_meV_per_GPa": -8.2, "gap_slope_with_log_volume_eV": 0.84, "least_direct_gap_slope_with_log_volume_eV": 0.11, "hydrostatic_bulk_modulus_GPa": 102}, "ground_state": {"method": "r²SCAN", "program": "dft", "energy_above_hull_meV_per_atom": 0, "band_gap_eV": 2.96, "band_gap_with_spin_orbit_eV": 2.68, "magnetic_order": "none"}, "notes_on_the_results": {"notes": ["With 2% less and more volume (steps of 0.02 in ln V), and the shape and atoms relaxed, the pressure changes by +2.18 and −1.91 GPa, which is a bulk modulus of 102 GPa. Each 1% of volume changes a by 0.32%, b by 0.47% and c by 0.21%.", "The r²SCAN gap changes by −18 meV when squeezed and by +16 meV when stretched, so dE/d ln V is 0.84 eV and dE/dP is −8.2 meV per GPa.", "The least direct gap changes by −5 meV when squeezed and by −1 meV when stretched, so its dE/d ln V is 0.11 eV and its dE/dP is −1.1 meV per GPa. The two sides differ, so that slope is rough.", "A slope of under 1 eV in the volume is within the method's error, so even its sign is unsure.", "The remaining notes are on the crystal's structure and ground state.", "The ground state's band edges weren't searched for again with spin–orbit coupling, so its gap with that may be too wide.", "Without spin–orbit coupling, a wide gap in r²SCAN of an oxide of Bi is typically within about 10% of the measured edge of absorption."]}, "run_times": {"this_property": ["r²SCAN relaxation in a fixed cell, 6 runs (48 atoms, 72 k-points): from 55 s (4 steps) to 2.1 min (8 steps) on 16 vCPUs (AMD EPYC), summing to 9.2 min.", "r²SCAN single point with band energies, 3 runs (48 atoms, bands at 14 k-points): from 17 s (16 k-points) to 18 s (24 k-points) on 16 vCPUs (AMD EPYC), summing to 52 s.", "Together these used 2.7 vCPU-hours."]}}